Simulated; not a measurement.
{"formula": "C28H32CdO9", "space_group": "C2", "property": "electric field gradients and quadrupole couplings", "method": {"name": "r²SCAN+rVV10", "program": "dft", "known_error": "In our tests on 74 crystals, 83 quadrupole couplings of various elements lay typically 10% from the measured ones, and within 25% four times in five, though small ones can be far off."}, "notes": ["The gradients are for atoms at rest. Vzz is the tensor's principal value of largest size. A coupling is the size of eQVzz/h, for the isotope's tabulated quadrupole moment Q (Stone, IAEA, INDC(NDS)-0833, 2021). A site's number counts its element's sites in the structure's order.", "Our tests had no ²H. Where water or a CH₃, NH₃ or NH₄ group turns, a measured coupling is an average, and can be far smaller.", "The remaining notes are on the crystal's structure and ground state.", "In a crystal of molecules, the gap in r²SCAN+rVV10 was typically 35 to 45% narrower than by G₀W₀ in our tests."], "caution": "Some of these results are doubtful; see the notes after them.", "structure": {"cell": {"a": 29.626, "b": 5.624, "c": 7.594, "beta": 94.71}, "sites": [["Cd", "2a", 0, -0.023, 0], ["H", "4c", 0.0195, 0.9108, 0.4385], ["H", "4c", 0.0316, 0.7087, 0.7273], ["H", "4c", 0.0401, 0.3502, 0.5498], ["H", "4c", 0.0473, 0.5716, 0.9084], ["H", "4c", 0.064, 0.6048, 0.3067], ["H", "4c", 0.0926, 0.4905, 0.6121], ["H", "4c", 0.0909, 0.1863, 0.5519], ["H", "4c", 0.1066, 0.1409, 0.8703], ["H", "4c", 0.1155, 0.7945, 0.1545], ["H", "4c", 0.152, 0.3176, 0.8009], ["H", "4c", 0.1538, 0.1354, 0.4112], ["H", "4c", 0.1591, 0.1561, 0.0021], ["H", "4c", 0.1867, 0.5895, 0.6246], ["H", "4c", 0.1949, 0.8617, 0.0909], ["H", "4c", 0.2263, 0.2449, 0.8851], ["H", "4c", 0.2336, 0.0032, 0.423], ["C", "4c", 0.056, 0.2622, 0.2016], ["C", "4c", 0.0757, 0.3599, 0.5231], ["C", "4c", 0.0804, 0.4323, 0.3323], ["C", "4c", 0.1292, 0.4609, 0.2892], ["C", "4c", 0.1414, 0.6646, 0.1953], ["C", "4c", 0.1431, 0.1535, 0.8672], ["C", "4c", 0.1621, 0.2949, 0.3398], ["C", "4c", 0.1854, 0.7024, 0.1585], ["C", "4c", 0.2015, 0.9228, 0.7568], ["C", "4c", 0.2134, 0.7112, 0.6711], ["C", "4c", 0.2076, 0.3289, 0.3025], ["C", "4c", 0.2198, 0.5385, 0.2122], ["C", "4c", 0.2344, 0.0827, 0.8174], ["C", "4c", 0.2424, 0.1652, 0.3566], ["O", "2b", 0, 0.8042, 0.5], ["O", "4c", 0.0416, 0.0646, 0.2564], ["O", "4c", 0.0497, 0.3176, 0.0405], ["O", "4c", 0.0424, 0.7277, 0.8515], ["O", "4c", 0.1565, 0.9495, 0.7731]], "relaxed_in": "r²SCAN+rVV10", "starting_structure": "a measured one from the Crystallography Open Database"}, "values": {"sites": {"Cd": {"Vzz_1e21_V_per_m2": -4.82, "asymmetry": 0.52}, "H1": {"Vzz_1e21_V_per_m2": 3.55, "asymmetry": 0.11, "isotope": "2H", "quadrupole_coupling_size_MHz": 0.245, "highest_NQR_line_MHz": 0.191}, "H2": {"Vzz_1e21_V_per_m2": 3.65, "asymmetry": 0.11, "isotope": "2H", "quadrupole_coupling_size_MHz": 0.252, "highest_NQR_line_MHz": 0.196}, "H3": {"Vzz_1e21_V_per_m2": 2.81, "asymmetry": 0.03, "isotope": "2H", "quadrupole_coupling_size_MHz": 0.194, "highest_NQR_line_MHz": 0.147}, "H4": {"Vzz_1e21_V_per_m2": 3.25, "asymmetry": 0.14, "isotope": "2H", "quadrupole_coupling_size_MHz": 0.225, "highest_NQR_line_MHz": 0.176}, "H5": {"Vzz_1e21_V_per_m2": 2.66, "asymmetry": 0.0, "isotope": "2H", "quadrupole_coupling_size_MHz": 0.184, "highest_NQR_line_MHz": 0.138}, "H6": {"Vzz_1e21_V_per_m2": 2.77, "asymmetry": 0.02, "isotope": "2H", "quadrupole_coupling_size_MHz": 0.191, "highest_NQR_line_MHz": 0.145}, "H7": {"Vzz_1e21_V_per_m2": 2.79, "asymmetry": 0.03, "isotope": "2H", "quadrupole_coupling_size_MHz": 0.193, "highest_NQR_line_MHz": 0.146}, "H8": {"Vzz_1e21_V_per_m2": 2.79, "asymmetry": 0.07, "isotope": "2H", "quadrupole_coupling_size_MHz": 0.193, "highest_NQR_line_MHz": 0.148}, "H9": {"Vzz_1e21_V_per_m2": 2.86, "asymmetry": 0.08, "isotope": "2H", "quadrupole_coupling_size_MHz": 0.198, "highest_NQR_line_MHz": 0.152}, "H10": {"Vzz_1e21_V_per_m2": 2.71, "asymmetry": 0.07, "isotope": "2H", "quadrupole_coupling_size_MHz": 0.187, "highest_NQR_line_MHz": 0.144}, "H11": {"Vzz_1e21_V_per_m2": 2.83, "asymmetry": 0.08, "isotope": "2H", "quadrupole_coupling_size_MHz": 0.196, "highest_NQR_line_MHz": 0.15}, "H12": {"Vzz_1e21_V_per_m2": 2.68, "asymmetry": 0.09, "isotope": "2H", "quadrupole_coupling_size_MHz": 0.185, "highest_NQR_line_MHz": 0.143}, "H13": {"Vzz_1e21_V_per_m2": 2.88, "asymmetry": 0.06, "isotope": "2H", "quadrupole_coupling_size_MHz": 0.199, "highest_NQR_line_MHz": 0.152}, "H14": {"Vzz_1e21_V_per_m2": 2.91, "asymmetry": 0.07, "isotope": "2H", "quadrupole_coupling_size_MHz": 0.201, "highest_NQR_line_MHz": 0.154}, "H15": {"Vzz_1e21_V_per_m2": 2.88, "asymmetry": 0.1, "isotope": "2H", "quadrupole_coupling_size_MHz": 0.199, "highest_NQR_line_MHz": 0.154}, "H16": {"Vzz_1e21_V_per_m2": 2.84, "asymmetry": 0.06, "isotope": "2H", "quadrupole_coupling_size_MHz": 0.196, "highest_NQR_line_MHz": 0.15}, "C1": {"Vzz_1e21_V_per_m2": 4.19, "asymmetry": 0.49}, "C2": {"Vzz_1e21_V_per_m2": 0.84, "asymmetry": 0.21}, "C3": {"Vzz_1e21_V_per_m2": -0.83, "asymmetry": 0.72}, "C4": {"Vzz_1e21_V_per_m2": 2.2, "asymmetry": 0.74}, "C5": {"Vzz_1e21_V_per_m2": 2.73, "asymmetry": 0.34}, "C6": {"Vzz_1e21_V_per_m2": 4.52, "asymmetry": 0.1}, "C7": {"Vzz_1e21_V_per_m2": 2.51, "asymmetry": 0.24}, "C8": {"Vzz_1e21_V_per_m2": 2.9, "asymmetry": 0.22}, "C9": {"Vzz_1e21_V_per_m2": -3.53, "asymmetry": 0.08}, "C10": {"Vzz_1e21_V_per_m2": 2.34, "asymmetry": 0.43}, "C11": {"Vzz_1e21_V_per_m2": 2.51, "asymmetry": 0.06}, "C12": {"Vzz_1e21_V_per_m2": 2.93, "asymmetry": 0.1}, "C13": {"Vzz_1e21_V_per_m2": 1.56, "asymmetry": 0.1}, "C14": {"Vzz_1e21_V_per_m2": 3.15, "asymmetry": 0.17}, "O1": {"Vzz_1e21_V_per_m2": -12.4, "asymmetry": 0.89, "Vzz_axis": "at 89° to the line to its nearest atom, an H", "isotope": "17O", "quadrupole_coupling_size_MHz": 7.67, "highest_NQR_line_MHz": 2.07}, "O2": {"Vzz_1e21_V_per_m2": -10.2, "asymmetry": 0.91, "Vzz_axis": "at 84° to its shortest bond (to C)", "isotope": "17O", "quadrupole_coupling_size_MHz": 6.29, "highest_NQR_line_MHz": 1.69}, "O3": {"Vzz_1e21_V_per_m2": -10.5, "asymmetry": 0.87, "Vzz_axis": "at 87° to its shortest bond (to C)", "isotope": "17O", "quadrupole_coupling_size_MHz": 6.49, "highest_NQR_line_MHz": 1.75}, "O4": {"Vzz_1e21_V_per_m2": -13.3, "asymmetry": 0.78, "Vzz_axis": "at 84° to the line to its nearest atom, an H", "isotope": "17O", "quadrupole_coupling_size_MHz": 8.25, "highest_NQR_line_MHz": 2.26}, "O5": {"Vzz_1e21_V_per_m2": 17.0, "asymmetry": 0.7, "Vzz_axis": "at 31° to its shortest bond (to C)", "isotope": "17O", "quadrupole_coupling_size_MHz": 10.5, "highest_NQR_line_MHz": 2.93}}}, "ground_state": {"method": "r²SCAN+rVV10", "program": "dft", "energy_above_hull_meV_per_atom": 137, "magnetic_order": "none"}, "notes_on_the_results": {"notes": ["By Löwdin's projections, O1's p orbital along the axis of Vzz holds 1.90 electrons, and the two across it 1.58 each on average; O4's p orbital along the axis of Vzz holds 1.94 electrons, and the two across it 1.59 each on average; O5's p orbital along the axis of Vzz holds 1.25 electrons, and the two across it 1.73 each on average. These counts move charge from anions to cations, so they compare only between sites with like neighbours, and to about 0.03 electron. In our tests such counts followed large changes of a gradient, but not always those of about 10%.", "Where the asymmetry is near 1, Vzz's sign and axis say little.", "The remaining notes are on the crystal's structure and ground state.", "The crystal's relaxation moved far from the starting structure.", "Its volume ends 7% smaller and its cell's c ends 7% shorter than in the measured structure from which it began. The calculation leaves out thermal and zero-point expansion."]}, "run_times": {"this_property": ["r²SCAN+rVV10 single point with electric field gradients (70 atoms, 64 k-points): 34 s on 16 vCPUs (Intel Xeon).", "r²SCAN+rVV10 single point (70 atoms, 64 k-points): 48 s on 16 vCPUs (AMD EPYC).", "Together these used 22 vCPU-minutes."]}}